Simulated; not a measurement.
{"formula": "GaSb", "space_group": "F-43m", "property": "a dopant's or impurity's charge states, levels and formation energy", "of": {"defect": "interstitial Na"}, "series": ["Guests between the atoms in GaSb (F-43m)", "Na between the atoms in different crystals"], "results": {"r²SCAN+rVV10": {"method": {"name": "r²SCAN+rVV10 supercell at one k-point, searched from several starting structures in PBEsol, corrected for its size, and set against HSE06's band edges, with the energies of the states that are stable or nearly so from a larger supercell of 128 atoms at four k-points", "program": "VASP 6.6.1 for the supercells and the alignment of the band edges, and our DFT code for the host's permittivities, gap in HSE06 and competing phases, with our own scripts for the search, the relaxations and the size correction", "known_error": "As it's run here, against 10 measured levels of interstitials (all in Si or Ge), this method was 0.08 eV off on average, or 7% of the gap (18% at worst), where guessing mid-gap is 27% off. Any that it didn't find in the gap (2) count as at its edge. That passed our mark. The tests of the method as it's run here weren't blind: the calculation, and our rules for which values count, were refined after results on those cases had been seen, though nothing was fitted to them. Formation energies were checked only for 8 interstitial 3d metals in Si, and were 0.43 eV (16%) from measured ones on average, and mostly too low.", "formation_energies": "They are VASP's, all raised by 0.01 eV, which is our DFT code's difference from it on single points at a charge of +1, each with its own elements. That is because VASP's PAW files here are lighter."}, "values": {"host_band_gap_in_HSE06_eV": 0.88, "stable_charges": [1, 0], "transition_levels": [{"charges": "+1/0", "rests_on": "a hydrogen-like model with r²SCAN's band mass", "above_valence_band_eV": 0.88, "below_conduction_band_eV": 0.0, "kind": "shallow donor"}], "formation_energy_with_fermi_level_at_valence_band_top_eV": {"+1": 0.38, "0": 1.26}, "formation_energy_with_fermi_level_in_mid_gap_eV": 0.82, "growth_for_these_energies": {"favours_the_defect": "most", "chemical_potentials_from_elements_at_0_K_eV": {"Na": -0.78}, "in_equilibrium_with": ["solid Na₂Ga₃Sb₃ from the Materials Project"]}}, "bader_charges": {"method": "Bader's partition of r²SCAN+rVV10's density in our DFT code, on VASP's structures and spins, in units of e. They are usually much smaller than formal charges.", "by_the_cell's_charge": {"+1": {"guest": 0.8, "nearest_neighbours": [{"element": "Ga", "count": 4, "mean_charge": 0.29, "in_the_perfect_crystal": 0.37}, {"element": "Sb", "count": 6, "mean_charge": -0.43, "in_the_perfect_crystal": -0.37}]}}}, "second_code": {"method": "Our DFT code repeated the stable states in r²SCAN+rVV10 as single points on VASP's structures and spins, with its own PAW files and its own energies of the elements. It then searched each for a lower electronic state, with the spin free and the atoms held. The structures, the band edges, any change in a larger supercell and any hydrogen-like estimate are taken from the first calculation, so those aren't checked.", "formation_energy_from_the_elements_in_mid_gap": {"VASP_eV": 0.03, "dft_eV": 0.04}, "search_by_charge": {"+1": "It found no state more than 0.05 eV lower."}}}, "HSE06": {"method": {"name": "HSE06 supercell at one k-point, with the atoms relaxed from where r²SCAN+rVV10 left them after a search in PBEsol, and corrected for its size, with r²SCAN+rVV10's changes of energy in a larger supercell of 128 atoms at four k-points", "program": "Our DFT code, after the semilocal runs in VASP 6.6.1, with our own scripts for the search, the relaxations and the size correction", "known_error": "As it's run here, against 9 measured levels of interstitials (all in Si or Ge), this method was 0.13 eV off on average, or 12% of the gap (28% at worst), where guessing mid-gap is 26% off. Any that it didn't find in the gap (2) count as at its edge. That missed our pass mark, since it lacked over a fifth of the levels. It gave no value for 1 more. The tests of the method as it's run here weren't blind: the calculation, and our rules for which values count, were refined after results on those cases had been seen, though nothing was fitted to them."}, "values": {"host_band_gap_eV": 0.88, "stable_charges": [1, 0], "transition_levels": [{"charges": "+1/0", "rests_on": "a hydrogen-like model with r²SCAN's band mass", "above_valence_band_eV": 0.88, "below_conduction_band_eV": 0.0, "kind": "shallow donor"}]}}, "DD-RSH-CAM": {"method": {"name": "DD-RSH-CAM supercell at one k-point, with the atoms relaxed from where r²SCAN+rVV10 left them after a search in PBEsol, and corrected for its size, with r²SCAN+rVV10's changes of energy in a larger supercell of 128 atoms at four k-points", "program": "Our DFT code, after the semilocal runs in VASP 6.6.1, with our own scripts for the search, the relaxations and the size correction", "known_error": "As it's run here, against 9 measured levels of interstitials (all in Si or Ge), this method was 0.23 eV off on average, or 20% of the gap (54% at worst), and mostly too high, where guessing mid-gap is 26% off. Any that it didn't find in the gap (2) count as at its edge. That missed our pass mark, since it lacked over a fifth of the levels. It gave no value for 1 more. The tests of the method as it's run here weren't blind: the calculation, and our rules for which values count, were refined after results on those cases had been seen, though nothing was fitted to them."}, "values": {"host_band_gap_eV": 1.01, "stable_charges": [1, 0], "transition_levels": [{"charges": "+1/0", "rests_on": "a hydrogen-like model with r²SCAN's band mass", "above_valence_band_eV": 1.01, "below_conduction_band_eV": 0.0, "kind": "shallow donor"}]}}}, "agreement": "The functionals r²SCAN+rVV10, HSE06 and DD-RSH-CAM agree that this defect can turn positive (a donor level), and that it is stable at a charge of +1 and 0. A level counts here however deep it is, and needn't dope the crystal. The one level that can be compared is (+1/0): r²SCAN+rVV10, HSE06 and DD-RSH-CAM make it shallow by the same hydrogen-like model, and differ by under 1% of the gap. These results aren't independent: the hybrids start from r²SCAN+rVV10's structures and spins, or from each other's, and try no other charge, and r²SCAN+rVV10 takes HSE06's band edges.", "formation_energy_from_the_elements_in_mid_gap": {"about": "The guest comes from its element at 0 K, and any atom that it replaces returns to its own, so no compound limits their chemical potentials. The Fermi level is in the middle of HSE06's gap, and each method has its own lowest charge there. The elements have r²SCAN's structures and magnetic orders in each method, but for weak moments and moves worth under 0.05 eV, and any change that r²SCAN found in a larger supercell is added in each. Unless it's noted otherwise, the r²SCAN and rev-vdW-DF2 values are VASP's, shifted by our DFT code's difference from it on single points in r²SCAN. The HSE06 value comes from the same code and supercells as its levels, with no dispersion forces. The rev-vdW-DF2 value comes from single points in VASP on r²SCAN's structures and spins, at each charge within 0.5 eV of the lowest in r²SCAN. HSE06's and rev-vdW-DF2's formation energies haven't been checked against measurements.", "r²SCAN+rVV10": {"program": "VASP, shifted towards our DFT code", "charge": 1, "energy_eV": 0.04}, "HSE06": {"program": "our DFT code", "charge": 1, "energy_eV": 0.31, "by_charge_with_fermi_level_at_valence_band_top_eV": {"+1": -0.13}}, "rev-vdW-DF2": {"program": "VASP, shifted towards our DFT code", "charge": 1, "energy_eV": 0.28}, "agreement": {"on_the_sign": "too near zero to tell", "spread_eV": 0.27, "spread_as_percent_of_the_mean_size": 129}}, "explaining_quantities": {"about": "These are for the first supercell, and the charges that came out stable, except those whose energy is only an estimate. Each functional relaxes from the last one's structure, and stops once it's predicted to gain under 8 meV more (16 in r²SCAN, after its first step), so distances may be a few hundredths of an Å off its own minimum, or still the last one's. One k-point can split bonds that should be equal, by as much as 6% for a soft centre in a narrow gap, and so a splitting of that size doesn't show a real distortion. A guest's move off its site may be false too. Orbitals are Kohn–Sham ones at the supercell's one k-point, which misses the band edges, and count from that functional's own valence-band top with no correction for the cell's charge, so they aren't transition levels. The nearest atoms needn't all be bonded.", "host_band_edges_on_r²SCAN+rVV10's_structure_with_the_mean_potentials_aligned": {"r²SCAN+rVV10": {"valence_band_top_eV": 0.0, "conduction_band_bottom_eV": 0.5}, "HSE06": {"valence_band_top_eV": -0.2, "conduction_band_bottom_eV": 0.67}}, "host_static_permittivity_in_r²SCAN_principal_values": [16.3, 16.3, 16.3], "r²SCAN+rVV10": {"moments_and_shares": "within VASP's atomic spheres", "by_charge": {"+1": {"no_atom_moved_in_this_functional": true, "nearest_atoms_Å": {"Ga": [2.76, 2.77, 2.79, 2.79], "Sb": [3.07, 3.08, 3.09, 3.09, 3.09, 3.1]}, "largest_move_of_a_host_atom_Å": 0.15, "the_cell's_moment_μB": 0, "highest_filled_orbital": {"eV": -0.17, "percent_on_the_guest": 0}, "lowest_empty_orbital": {"eV": 1.14, "percent_on_the_guest": 0}}}}, "HSE06": {"moments_and_shares": "Hirshfeld's and Voronoi's, in our DFT code", "by_charge": {"+1": {"no_atom_moved_in_this_functional": true, "nearest_atoms_Å": {"Ga": [2.76, 2.77, 2.79, 2.79], "Sb": [3.07, 3.08, 3.09, 3.09, 3.09, 3.1]}, "largest_move_of_a_host_atom_Å": 0.15, "the_cell's_moment_μB": 0, "highest_filled_orbital": {"eV": -0.23, "percent_on_the_guest": 0}, "lowest_empty_orbital": {"eV": 1.55, "percent_on_the_guest": 1}}}}, "DD-RSH-CAM": {"moments_and_shares": "Hirshfeld's and Voronoi's, in our DFT code", "by_charge": {"+1": {"no_atom_moved_in_this_functional": true, "nearest_atoms_Å": {"Ga": [2.76, 2.77, 2.79, 2.79], "Sb": [3.07, 3.08, 3.09, 3.09, 3.09, 3.1]}, "largest_move_of_a_host_atom_Å": 0.15, "the_cell's_moment_μB": 0, "highest_filled_orbital": {"eV": -0.2, "percent_on_the_guest": 0}, "lowest_empty_orbital": {"eV": 1.55, "percent_on_the_guest": 1}}}}}, "structure": {"host": {"relaxed_in": "r²SCAN+rVV10", "relaxed_by": "our DFT code", "cell": {"a": 6.105}, "sites": [["Ga", "4a", 0, 0, 0], ["Sb", "4c", 0.25, 0.25, 0.25]], "starting_structure": "a calculated one from the Materials Project"}, "defect_in_r²SCAN+rVV10": {"supercell_vectors_Å": [[9.157, 0.0, -9.157], [0.0, 9.157, -9.157], [9.157, 9.157, 0.0]], "the_16_nearest_atoms_from_the_guest_by_charge_Å": {"+1": [["Ga", -1.59, -1.6, 1.6], ["Ga", 1.61, -1.59, -1.59], ["Ga", -1.59, 1.62, -1.61], ["Ga", 1.62, 1.61, 1.61], ["Sb", -3.07, 0.01, 0.0], ["Sb", 0.01, 0.01, -3.08], ["Sb", 0.01, -3.09, 0.0], ["Sb", 0.01, 3.09, 0.01], ["Sb", 0.01, -0.01, 3.09], ["Sb", 3.1, 0.0, 0.01], ["Ga", -4.57, -1.54, -1.54], ["Ga", -1.52, -1.54, -4.58], ["Ga", -4.57, 1.54, 1.54], ["Ga", -1.52, -4.59, -1.53], ["Ga", -1.53, 1.53, 4.59], ["Ga", -1.52, 4.59, 1.54]]}}}, "notes": {"on all the methods": ["Charges from +1 to −1 were calculated, in a supercell of 54 atoms whose images lie 12.9 Å apart. There, at one mean-value k-point, away from Γ, VASP relaxed 20 defect structures with PBEsol, and then, with r²SCAN+rVV10, the best at each charge that the defect held. A relaxation stops, often at its first step in the second functional, once it is predicted to gain under 4 meV more in the first or 8 meV in the second (16 after its first step), and that gain is counted. One that runs out of steps may have up to 50 meV left. The size correction (after Kumagai and Oba) uses a static permittivity of 16.3. Across a direct gap of only 0.53 eV that permittivity may be too large, and so the correction too small. Of the structures in PBEsol, 12 began from random places, at a charge of +1. Where PBEsol left other forms near the best there, the lowest few were relaxed in r²SCAN+rVV10 too. That stage found no clearly lower state that is counted.", "At a charge of +1, it has 4 Ga at 2.76 to 2.79 Å and 6 Sb at 3.07 to 3.10 Å.", "Only its likeliest places and some random ones were calculated, so a lower one may have been missed.", "A guest that takes a host atom's site, and leaves that atom between the others, can count as this defect too, but the search often misses such forms. The values aren't compared with those of the two as separate defects, which may cost less.", "Only the nearest neighbours are listed, so longer bonds may be left out.", "Every value leaves out spin–orbit coupling, which in r²SCAN+rVV10 narrows the host's gap by 0.22 eV (42%).", "The host was relaxed with its symmetry kept. On a coarser k-mesh that both codes took, VASP's gap with the supercell's PAW files differs from our DFT code's in HSE06 by +0.007 eV (+0.8%), and in DD-RSH-CAM by +0.060 eV (+5.9%). The conduction-band bottom is set by our DFT code's gap, so depths below it from VASP's cells would change by as much against VASP's own.", "DD-RSH-CAM's share of exact exchange comes from the electronic permittivity in r²SCAN, and wasn't made self-consistent. Fitted to the screening in the random-phase approximation on r²SCAN's bands, its inverse range is 1.16 Å⁻¹.", "The search can still miss a lower structure. In 91 settled defects of a random sample, twelve further random starting structures at each charge that they held lowered the least energy at some Fermi level by over 0.1 eV in 11, in r²SCAN's first supercell. The median of those falls was 0.4 eV (17% of the gap), and the largest 1.9 eV. Counting unstable charges too, 27 of 424 states fell by over 0.1 eV. This record's values include no such further random structures.", "To scale any error here, 0.1 eV is 11% of this crystal's gap in HSE06. The tests and other runs of ours that the methods' notes cite mostly used earlier builds of the programs."], "on r²SCAN+rVV10": ["Aligned by the mean electrostatic potential, HSE06's valence-band top lies 0.20 eV below r²SCAN+rVV10's, and its conduction-band bottom 0.18 eV above r²SCAN+rVV10's, whose gap is 0.50 eV with the supercell's settings. Unless it is said below, a deep level stays put while those edges move, so its depth changes by that edge's shift.", "With r²SCAN+rVV10, VASP also relaxed the states that are stable or nearly so in a larger supercell, of 128 atoms whose images lie 17.3 Å apart, and corrected them likewise. That changed their energies by −0.01 eV at +1. In that cell they and the perfect crystal were last relaxed with four k-points in place of one, which by itself changed their energies by up to 0.01 eV. The results include those changes, while the structures are the first cell's. Any other charge takes the change of the nearest one that was repeated. Counting from the valence-band top, the first cell alone gave (+1/0) shallow, under 0.01 eV from the conduction-band bottom by a hydrogen-like model.", "The level (+1/0) is shallow: no deeper state of its electron was found by a search that began in PBEsol, and a hydrogen-like model with a calculated band mass of 0.056 free-electron masses binds it by under 0.01 eV.", "From its element at 0 K, whatever else that would form, it costs 0.78 eV less.", "The chemical potentials rest on energies at 0 K in r²SCAN+rVV10, by our DFT code, of the elements, the host and any competing phases, each relaxed within its symmetry and searched for lower magnetic states in small cells. Those phases were picked from lists of known and predicted crystals by earlier calculations and learned potentials' estimates, so one may have been missed. Unmeasured cells that seem to be only the host with a little of the guest weren't counted."], "on HSE06": ["Our DFT code then relaxed the perfect cell and two of the defect's structures in HSE06, on the same lattice but without dispersion forces. The perfect cell's atoms hardly moved. The valence-band top is the perfect cell's highest level, moved by HSE06's step from its k-point to the true top, and the gap of 0.9 eV is HSE06's by our DFT code.", "At each structure's end our DFT code searched for a lower electronic state, with the net spin free. The atoms were held in that search, so it can miss a state that is lower only once they have moved. For the states that count it found none more than 0.03 eV lower.", "With r²SCAN+rVV10, VASP also relaxed the states that are stable or nearly so in a larger supercell, of 128 atoms whose images lie 17.3 Å apart, and corrected them likewise. That changed their energies by −0.01 eV at +1. In that cell they and the perfect crystal were last relaxed with four k-points in place of one, which by itself changed their energies by up to 0.01 eV. HSE06 wasn't run in that cell, and its energies at those charges are given the same changes. Any other charge takes the change of the nearest one that was repeated.", "As the Fermi level rises through the gap, the defect's charge goes from +1 to 0. (+1/0) is shallow: no deeper state of its electron was found, and a hydrogen-like model with a calculated band mass of 0.056 free-electron masses binds it by under 0.01 eV. No negative state was found to be stable in the gap.", "Counting from the valence-band top, the study from r²SCAN+rVV10's energies, in the same gap, has (+1/0) shallow, under 0.01 eV from the conduction-band bottom by a hydrogen-like model.", "In HSE06 some of the charge is in a band at a charge of 0, so that state is left out.", "The defect's own relaxation in HSE06 gained 0.00 eV at +1.", "These further numbers aren't settled. A state at a charge of 0 isn't counted, since some of the charge is in a band. If it is counted, then by HSE06's own states, at +1 and 0, (+1/0) lies 0.49 eV inside the conduction band. The energy of so spread an electron depends on the cell. At its one k-point, the perfect crystal's lowest empty level lies 0.73 eV above the conduction-band bottom, and the electron gains up to 0.09 eV by exchange with itself.", "A shallow level's depth isn't the hybrid's own, since the model takes the mass and permittivity that the study in r²SCAN used."], "on DD-RSH-CAM": ["Our DFT code then relaxed the perfect cell and two of the defect's structures in DD-RSH-CAM, on the same lattice but without dispersion forces. The perfect cell's atoms hardly moved. The valence-band top is the perfect cell's highest level, moved by DD-RSH-CAM's step from its k-point to the true top, and the gap of 1.0 eV is DD-RSH-CAM's by our DFT code. DD-RSH-CAM's share of exact exchange falls from 100% at short range to 7% at long range, which is the inverse of the crystal's electronic permittivity, and is half way between at 0.4 Å.", "At each structure's end our DFT code searched for a lower electronic state, with the net spin free. The atoms were held in that search, so it can miss a state that is lower only once they have moved. For the states that count it found none more than 0.03 eV lower.", "With r²SCAN+rVV10, VASP also relaxed the states that are stable or nearly so in a larger supercell, of 128 atoms whose images lie 17.3 Å apart, and corrected them likewise. That changed their energies by −0.01 eV at +1. In that cell they and the perfect crystal were last relaxed with four k-points in place of one, which by itself changed their energies by up to 0.01 eV. DD-RSH-CAM wasn't run in that cell, and its energies at those charges are given the same changes. Any other charge takes the change of the nearest one that was repeated.", "As the Fermi level rises through the gap, the defect's charge goes from +1 to 0. (+1/0) is shallow: no deeper state of its electron was found, and a hydrogen-like model with a calculated band mass of 0.056 free-electron masses binds it by under 0.01 eV. No negative state was found to be stable in the gap.", "Counting from the valence-band top, the study from r²SCAN+rVV10's energies, in HSE06's gap of 0.9 eV, has (+1/0) shallow, under 0.01 eV from the conduction-band bottom by a hydrogen-like model.", "In DD-RSH-CAM some of the charge is in a band at a charge of 0, so that state is left out.", "The defect's own relaxation in DD-RSH-CAM gained 0.00 eV at +1.", "These further numbers aren't settled. A state at a charge of 0 isn't counted, since some of the charge is in a band. If it is counted, then by DD-RSH-CAM's own states, at +1 and 0, (+1/0) lies 0.33 eV inside the conduction band. The energy of so spread an electron depends on the cell. At its one k-point, the perfect crystal's lowest empty level lies 0.60 eV above the conduction-band bottom, and the electron gains up to 0.11 eV by exchange with itself.", "A shallow level's depth isn't the hybrid's own, since the model takes the mass and permittivity that the study in r²SCAN used."]}, "run_times": ["HSE06 single point, with a search for lower states, in our DFT code (54 atoms): 175 s on 8 vCPUs (AMD EPYC).", "HSE06 relaxation, with a search for lower states, in our DFT code, 3 runs (54 to 55 atoms): 77 to 309 s each on 8 vCPUs (AMD EPYC).", "HSE06 band edges of the host in our DFT code (2 atoms): 7 s on 16 vCPUs (AMD EPYC).", "DD-RSH-CAM single point, with a search for lower states, in our DFT code (54 atoms): 216 s on 8 vCPUs (AMD EPYC).", "DD-RSH-CAM relaxation, with a search for lower states, in our DFT code, 3 runs (54 to 55 atoms): 134 to 596 s each on 8 vCPUs (AMD EPYC, Intel Xeon).", "DD-RSH-CAM band edges of the host in our DFT code (2 atoms): 6 s on 16 vCPUs (AMD EPYC).", "HSE06 single point of a reference in our DFT code (1 atoms): 14 s on 8 vCPUs (AMD EPYC).", "r²SCAN+rVV10 single point, with a search for lower states, in our DFT code, 2 runs (54 to 55 atoms): 39 to 44 s each on 8 vCPUs (AMD EPYC).", "r²SCAN+rVV10 single point of a reference in our DFT code (1 atoms): 8 s on 8 vCPUs (Intel Xeon)."]}